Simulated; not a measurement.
{"formula": "TiV2Se4", "space_group": "C2/m", "property": "magnetocrystalline anisotropy and orbital moments", "method": {"name": "r²SCAN with spin–orbit coupling, in the projected form, by second variation", "program": "dft", "known_error": "Our tests hardly cover such a crystal, and so don't give its error. r²SCAN has no unique form for spins that can tilt. On 60 random magnets with small cells, in the DFT code but with older PAW data and coarser k-meshes, the spin–orbit part in its multicollinear form, which we trust less, differed from the projected form's by a median of 21%, and had the other sign for 6. In the projected form, second variation came within 10% of self-consistent runs for 56 of the 58 of those that had both."}, "notes": ["These values belong to the calculated collinear order, which may well not be the real one, and another order would have others.", "In the calculated order, spins are opposed in all of the V–V pairs at 3.41 Å and in none at 3.70 Å. The real crystal's pattern can be another.", "The anisotropy is for 0 K, and includes the dipolar energy. We haven't tested the orbital moments against measurements.", "An element's sites are numbered as they come in the structure.", "The remaining notes are on the crystal's structure and ground state.", "r²SCAN can choose the wrong magnetic order, or give one to a crystal that really has none."], "caution": "Some of these results are doubtful; see the notes after them.", "structure": {"cell": {"a": 13.368, "b": 3.697, "c": 6.417, "beta": 118.92}, "sites": [["Ti", "2a", 0, 0, 0], ["V", "4i", 0.2549, 0, 0.2817], ["Se", "4i", 0.117, 0, 0.4508], ["Se", "4i", 0.3694, 0, 0.0324]], "relaxed_in": "r²SCAN", "starting_structure": "a calculated one from the Alexandria database"}, "values": {"anisotropy_constant_MJ_per_m3": 0.058, "anisotropy_energy_meV_per_magnetic_atom": 0.025, "easy_axis": "b", "hard_axis": "[−0.20 0 1]", "direction_is_clear_of_the_known_error": false, "orbital_moments_μB": {"spins along b": {"V": -0.024, "Se1": 0.001}, "spins along [0.64 0 1]": {"V": -0.019, "Se1": 0.002}}}, "ground_state": {"method": "r²SCAN", "program": "dft", "energy_above_hull_meV_per_atom": 28, "magnetic_order": "antiferromagnetic"}, "notes_on_the_results": {"notes": ["These values may be far off, even in sign, since it is an insulator whose V has 2 of one spin's d orbitals, and none of the other's, over 80% full.", "Spin–orbit coupling is added to the collinear state by second variation. In r²SCAN the spin moments within atomic spheres are V ±2.10 μB.", "The easiest direction comes out as b. Spins along [0.64 0 1] cost 0.0250 meV per magnetic atom more, and along [−0.20 0 1], the hardest, 0.0458. The barrier between the first two is K = 0.058 MJ/m³, to within about 0.045 from the k-points and their smearing. K is too near its error, so which direction is easier isn't settled.", "In meV per magnetic atom, the energy along [0.64 0 1] less that along b is made of +0.0166 from spin–orbit coupling in second variation and +0.0084 from the dipolar fields between the atoms (without a sample's shape). Half the change in each element's spin–orbit energy is Ti −0.0085, V +0.0205, Se +0.0039. That splits what two elements cause together equally between them, and would add up to the first part if second order were exact.", "Orbital moments are means over a site's atoms, projected on orthogonalised (Löwdin) atomic orbitals, in second variation, and positive where parallel to the atom's spin.", "The dipolar part is summed over the spin density of the run without spin–orbit coupling. It leaves out each atom's field on itself, taking an atom to be all the points that lie nearest to it. With touching spheres as the atoms, it would be +0.0088 meV per magnetic atom, in place of +0.0084.", "In its projected form, r²SCAN sees the spin density only along the direction that is being tested, so a tilt of the spins away from that direction has no exchange field.", "The finest k-mesh has 2,400 points, with a smearing of 0.1 eV. The directions are compared by their free energies at that smearing. Summing the second variation by tetrahedra, which have no smearing but converge more slowly with the k-mesh, would make the whole energy along [0.64 0 1] less that along b +0.0381 meV per magnetic atom, in place of +0.0250. The PAW data and the cutoff, of 495 eV, are the defaults of the DFT code.", "The remaining notes are on the crystal's structure and ground state.", "Against the structure on which the magnetic orders were first compared, the lowest one's relaxation strains the crystal by up to 3.5% and shifts atoms by up to 0.12 Å.", "Calculated moments can open a gap as narrow as this crystal's in one that is really a metal, as r²SCAN's do in TaSe₂, though a real gap may also be wider."]}, "run_times": {"this_property": ["r²SCAN single point (7 atoms, 300 k-points, spin-polarised): 37 s on 4 vCPUs (Intel Xeon).", "NumPy and SciPy, dipolar sum over the spin density: 2 s on 4 vCPUs (Intel Xeon).", "r²SCAN single point with force-theorem magnetic anisotropy, continued from the converged state (7 atoms, 300 k-points, 2,400-point k-mesh for the non-self-consistent bands, spin-polarised): 5.7 min on 4 vCPUs (Intel Xeon).", "Together these used 26 vCPU-minutes."]}}